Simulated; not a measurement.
{"material": "Hf0.5Zr0.5O2 with Ca on 3.12% of the cation sites, compensating vacancies on 1.56% of the O sites and uncompensated vacancies on 3.12% of the O sites, stress-free", "series": ["Hf0.5Zr0.5O2 with 1 Ca on cation sites, 1 anion vacancy and n uncompensated anion vacancies, in a cell of 32 formula units, stress-free: the number n changes", "Hf0.5Zr0.5O2 with 1 X on cation sites, 1 anion vacancy and 2 uncompensated anion vacancies, in a cell of 32 formula units, stress-free: the element X changes", "Fluorite oxides with 1 Ca on cation sites, 1 anion vacancy and 2 uncompensated anion vacancies, in a cell of 32 formula units, stress-free: the host changes"], "method": "Plane-wave PAW DFT in our DFT code, with static nuclei, in a neutral periodic cell of 32 formula units, Zr16Hf15CaO61. Structures were searched with the learned potential PET-MAD, which also proposed the steps, and relaxed on r²SCAN+rVV10's forces at the k-point (¼, ¼, ¼). Values in r²SCAN, PBEsol and LDA are each relaxed again in that functional, on its own lattice, and HSE06's are single points on the r²SCAN+rVV10 structures. Energies, gaps and charges are taken on four k-points that include Γ, after a search for lower electronic states, which also tries spin in the main method, and in the others if the gap is narrow. A gap is between the last filled and the first empty level there, a defect's included. The smooth cutoff is centred at 570 eV, or 510 eV in HSE06. The cell's edges are free and its angles held. The polar phase's long axis is a, its polar and spacer layers alternate along b, and its polar axis is c. Space groups are those of the pure oxides. The starting state was tested for a plateau by relaxing its atoms further, towards 0.001 eV/Å, and then its cell if they moved, and any fall of over 0.5 meV per formula unit was kept. The reversed states and any minimum on a route weren't tested so. The cations are in one fixed quasi-random arrangement. Coordinations are Hoppe's effective ones, with their weighted bond lengths. The dopants' and vacancies' sites aren't searched again in the reversed state, so it can differ in energy. Uniform reversal is a climbing elastic band on which the rows of anions along c are held in step, as is the ions' net shift along a and b. The atoms are otherwise free. A barrier is its top over the starting state. That top wasn't tested for a second unstable direction, so a lower way may lie beside it. The polarisation is half the charge that a reversal moves along c, by Berry phases. Those phases, and the images' and the reversed state's energies, are at (¼, ¼, ¼). The steepest slope is the field along c at which the band's own path would run downhill throughout. Nothing is relaxed in a field, so it only estimates the intrinsic coercive field. Real films switch by nuclei and moving walls, at lower fields.", "known_errors": ["The checks against measurements give mean differences, for r²SCAN+rVV10 unless another method is named. Our marks were set beforehand. A value's is in brackets, and changes between compositions or stresses have to be within 50% of their size, with 80% going the right way.", "The polarisation by the tetragonal route, against spontaneous ones inferred from Y-doped HfO2 films: 12% off on 3 values (mark 20%). This met our marks.", "That polarisation, against √3 times the remanent one of (111) HfO2 films with Ce, Y or Zr: 2.1 times as large on 5 values (mark 20%); the changes are 46% off; 2 of 2 go the right way. This missed our marks. A remanent value counts only the part of a film that is polar and switches.", "The steepest slope of a uniform reversal's energy against its polarisation, on the route where it's least, against the coercive fields along c of (111) HfO2 films with Ce, Y or Zr: 7.7 times as large on 5 values (mark 50%). This missed our marks. Films switch by nuclei and moving walls.", "Barriers have no measured values. Other dopants weren't checked, nor the effects of vacancies or strain.", "VASP's r²SCAN+rVV10 differs by 4% on 22 barriers (of 74 meV per formula unit on average).", "In undoped crystals, on 24 barriers (of 106 meV per formula unit on average), the differences from the RPA are 5% for r²SCAN+rVV10, 7% for r²SCAN, 5% for PBEsol, 9% for LDA and 12% for HSE06.", "The free path is searched twice, the second time harder, and the lower sound one is kept. ", "Our DFT code warns that the Berry phases' mesh is coarse, but 2×2×4 k-points changed 15 polarisations by 0.3% at most.", "Another quasi-random arrangement of the dopants changed 48 uniform barriers by 11% on average, and 37 meV per formula unit at most."], "doubts": ["Some of these results are doubtful; see the notes after them."], "starting_state": {"r²SCAN+rVV10": {"a_b_c_A": [5.229, 5.044, 5.077], "volume_per_cation_site_A3": 33.47, "by_element": {"Ca": {"coordination": 6.0, "bond_A": 2.307, "bader_charge_e": 1.58}, "Hf": {"coordination": 6.6, "bond_A": 2.125, "bader_charge_e": 2.7}, "Zr": {"coordination": 6.4, "bond_A": 2.146, "bader_charge_e": 2.56}, "O": {"coordination": 3.4, "bond_A": 2.137, "bader_charge_e": -1.36}}, "mean_anion_shifts_from_fluorite_A": {"tetragonal_along_a": 0.326, "polar_along_c": 0.264, "antipolar_along_c": 0.251}}, "gap_eV": {"r²SCAN+rVV10": 1.25, "HSE06": 1.84}}, "uniform_reversal": {"by the tetragonal structure": {"motion": "The threefold oxygens go back through their fluorite sites, and the same layers end polar.", "barrier_meV_per_formula_unit": {"r²SCAN+rVV10": 63.2, "r²SCAN": 61.2, "PBEsol": 55.8, "LDA": 53.7, "HSE06": 62.1}, "polarisation_uC_per_cm2": {"LDA": 37.7}, "no_polarisation": {"r²SCAN+rVV10": "The Berry phase's branch couldn't be followed from one image to the next.", "r²SCAN": "The Berry phase's branch couldn't be followed from one image to the next.", "PBEsol": "The Berry phase's branch couldn't be followed from one image to the next."}, "reversed_state's_energy_meV_per_formula_unit": {"r²SCAN+rVV10": 19.2, "r²SCAN": 18.5, "PBEsol": 16.6, "LDA": 17.8}, "no_field": "In LDA the band takes another way, or is too irregular for one.", "r²SCAN+rVV10": {"tetragonal_minimum": "a distorted one, in which only 52% of the Hf and Zr that could have eight bonds keep them", "images": {"energy_meV_per_formula_unit": [0.0, 31.4, 51.0, 60.2, 54.0, 34.4, 24.0, 34.7, 53.8, 63.2, 50.5, 30.7, 19.2], "largest_force_left_eV_per_A": 0.06}}, "top": {"r²SCAN+rVV10": {"a_b_c_A": [5.198, 5.076, 5.091], "volume_per_cation_site_A3": 33.59, "by_element": {"Ca": {"coordination": 5.5, "bond_A": 2.313, "bader_charge_e": 1.57}, "Hf": {"coordination": 6.3, "bond_A": 2.118, "bader_charge_e": 2.72}, "Zr": {"coordination": 6.2, "bond_A": 2.145, "bader_charge_e": 2.55}, "O": {"coordination": 3.3, "bond_A": 2.134, "bader_charge_e": -1.36}}, "mean_anion_shifts_from_fluorite_A": {"tetragonal_along_a": 0.269, "polar_along_c": -0.073, "antipolar_along_c": -0.059}}, "gap_eV": {"r²SCAN+rVV10": 0.59, "HSE06": 0.99}}}, "with the layers changing roles": {"motion": "The spacer layers turn polar as the polar ones turn into spacers. Halfway is the Pbcn structure, or the tetragonal one where the antipolar shift vanishes.", "barrier_meV_per_formula_unit": null, "polarisation_uC_per_cm2": {"r²SCAN": 46.9}, "no_polarisation": {"r²SCAN+rVV10": "The Berry phase's branch couldn't be followed from one image to the next.", "PBEsol": "The Berry phase's branch couldn't be followed from one image to the next.", "LDA": "The Berry phase's branch couldn't be followed from one image to the next."}, "reversed_state's_energy_meV_per_formula_unit": {"r²SCAN+rVV10": 15.7, "r²SCAN": 14.3, "PBEsol": 15.5, "LDA": 18.7}, "no_field": "In r²SCAN the band takes another way, or is too irregular for one.", "antipolar_shift_near_halfway_A": {"r²SCAN+rVV10": 0.03, "r²SCAN": 0.04, "PBEsol": 0.02, "LDA": 0.02}, "r²SCAN+rVV10": {"images": {"energy_meV_per_formula_unit": [0.0, 2.2, 9.5, 24.8, 37.1, 42.8, 44.8, 44.8, 62.2, 69.3, 67.0, 49.2, 15.7], "largest_force_left_eV_per_A": 2.3}}, "top": {"r²SCAN+rVV10": {"a_b_c_A": [5.202, 5.077, 5.079], "volume_per_cation_site_A3": 33.53, "by_element": {"Ca": {"coordination": 6.7, "bond_A": 2.335, "bader_charge_e": 1.58}, "Hf": {"coordination": 6.2, "bond_A": 2.123, "bader_charge_e": 2.68}, "Zr": {"coordination": 6.1, "bond_A": 2.14, "bader_charge_e": 2.6}, "O": {"coordination": 3.2, "bond_A": 2.135, "bader_charge_e": -1.36}}, "mean_anion_shifts_from_fluorite_A": {"tetragonal_along_a": 0.276, "polar_along_c": -0.074, "antipolar_along_c": 0.074}}, "gap_eV": {"r²SCAN+rVV10": 0.63, "HSE06": 1.07}}}, "across the cation planes": {"motion": "The threefold oxygens go on through a plane of cations, by the Pbcm structure. That moves charge the opposite way to the other two routes.", "barrier_meV_per_formula_unit": null, "polarisation_uC_per_cm2": {"r²SCAN+rVV10": 67.7, "PBEsol": 67.1}, "no_polarisation": {"r²SCAN": "The Berry phase's branch couldn't be followed from one image to the next.", "LDA": "The gap falls under 0.15 eV on this route."}, "reversed_state's_energy_meV_per_formula_unit": {"r²SCAN+rVV10": 15.0, "r²SCAN": 14.8, "PBEsol": 15.5, "LDA": 16.9}, "no_field": "In r²SCAN+rVV10 and PBEsol the band takes another way, or is too irregular for one.", "r²SCAN+rVV10": {"anions'_mean_travel_against_the_cations_A": 0.715, "effective_charge_of_an_anion_over_that_travel_e": -2.07, "images": {"charge_switched_uC_per_cm2": [0.0, 0.3, 3.0, 4.5, 10.2, 21.1, 34.1, 44.6, 63.3, 83.8, 103.1, 116.1, 120.7, 125.0, 128.6, 131.1, 133.6, 134.3, 135.3], "energy_meV_per_formula_unit": [0.0, 4.1, 15.4, 29.9, 59.9, 97.0, 147.8, 168.9, 196.9, 197.1, 147.7, 132.3, 63.5, 35.5, 23.0, 17.3, 15.2, 15.3, 15.0], "largest_force_left_eV_per_A": 4.63}}, "top": {"r²SCAN+rVV10": {"a_b_c_A": [5.266, 5.005, 4.997], "volume_per_cation_site_A3": 32.92, "by_element": {"Ca": {"coordination": 4.7, "bond_A": 2.302, "bader_charge_e": 1.52}, "Hf": {"coordination": 6.1, "bond_A": 2.12, "bader_charge_e": 2.66}, "Zr": {"coordination": 5.8, "bond_A": 2.116, "bader_charge_e": 2.57}, "O": {"coordination": 3.1, "bond_A": 2.109, "bader_charge_e": -1.35}}, "mean_anion_shifts_from_fluorite_A": {"tetragonal_along_a": 0.34, "polar_along_c": 0.661, "antipolar_along_c": 0.649}}, "gap_eV": {"r²SCAN+rVV10": 0.97, "HSE06": 1.48}}}}, "lowest_free_path_found": {"no_result": "PET-MAD would relax an uncompensated vacancy as a charged one, so it searched for a free path with those filled. "}, "changes": {"from": "Hf0.5Zr0.5O2 with Ca on 3.12% of the cation sites and compensating vacancies on 1.56% of the O sites, stress-free", "the barrier to uniform reversal by the tetragonal structure, in meV per formula unit": {"r²SCAN+rVV10": 14.8, "r²SCAN": 13.1, "PBEsol": 9.6, "LDA": 11.0, "HSE06": 16.0, "methods_agree_on_the_sign": "yes"}, "the polarisation that reverses across the cation planes, in μC/cm²": {"r²SCAN+rVV10": 1.6, "PBEsol": 1.4, "methods_agree_on_the_sign": "yes among these, but there is no value in r²SCAN and LDA"}}, "r²SCAN+rVV10_structure_at_the_top_by_the_tetragonal_structure": {"cell_A": [[10.396, 0.0, 0.0], [0.0, 10.153, 0.0], [0.0, 0.0, 10.183]], "fractional_positions": {"Ca": "0.0082 0.9981 0.0248", "Hf": "0.9821 0.0110 0.5284; 0.0057 0.2450 0.7807; 0.9956 0.4992 0.5255; 0.9883 0.7356 0.2730; 0.2339 0.2396 0.5224; 0.2371 0.7573 0.5010; 0.5132 0.2446 0.2755; 0.5116 0.2475 0.7774; 0.4897 0.5041 0.0288; 0.4855 0.5021 0.5201; 0.5112 0.7377 0.2804; 0.7461 0.0116 0.7719; 0.7463 0.2344 0.0263; 0.7360 0.2479 0.5301; 0.7417 0.7340 0.0337", "Zr": "0.0014 0.2551 0.2591; 0.0216 0.5231 0.9955; 0.0277 0.7241 0.7623; 0.2543 0.0165 0.2700; 0.2635 0.0124 0.7726; 0.2434 0.2513 0.0222; 0.2497 0.5034 0.2681; 0.2593 0.5034 0.7639; 0.2513 0.7477 0.0057; 0.4872 0.0041 0.0264; 0.4854 0.0033 0.5218; 0.5190 0.7367 0.7737; 0.7653 0.0033 0.2787; 0.7632 0.4922 0.2711; 0.7714 0.5042 0.7788; 0.7453 0.7474 0.5265", "O": "0.1421 0.1332 0.1458; 0.1038 0.1120 0.3921; 0.1327 0.1084 0.6408; 0.1220 0.1319 0.8877; 0.0938 0.3799 0.1305; 0.1647 0.3604 0.3765; 0.0860 0.3569 0.6311; 0.1594 0.3822 0.8862; 0.1432 0.6373 0.1408; 0.1007 0.6160 0.3945; 0.1559 0.6241 0.6372; 0.1547 0.8502 0.3092; 0.0786 0.8471 0.5744; 0.1467 0.8674 0.8487; 0.3941 0.1443 0.1421; 0.3579 0.1458 0.3908; 0.3876 0.1424 0.6408; 0.3641 0.1441 0.8905; 0.3359 0.4044 0.1154; 0.4206 0.4019 0.3576; 0.3281 0.3959 0.6077; 0.4200 0.3976 0.8684; 0.3946 0.6497 0.1369; 0.3541 0.6373 0.3864; 0.4009 0.6433 0.6381; 0.3598 0.6356 0.8864; 0.2972 0.9229 0.0909; 0.4051 0.8932 0.3625; 0.3240 0.9027 0.6078; 0.4183 0.8922 0.8634; 0.6412 0.1093 0.1501; 0.6054 0.1135 0.4005; 0.6340 0.1185 0.6504; 0.6054 0.1108 0.9006; 0.5874 0.3530 0.1122; 0.6664 0.3504 0.3694; 0.5782 0.3569 0.6147; 0.6743 0.3444 0.8596; 0.6385 0.6099 0.1567; 0.6073 0.6149 0.4074; 0.6508 0.6196 0.6558; 0.6168 0.6090 0.9050; 0.5789 0.8508 0.1159; 0.6591 0.8553 0.3701; 0.5864 0.8635 0.6247; 0.6905 0.8526 0.8749; 0.8879 0.1222 0.1609; 0.8514 0.1315 0.4119; 0.8826 0.1441 0.6583; 0.8595 0.1105 0.9027; 0.8397 0.3612 0.1433; 0.9167 0.3936 0.3789; 0.8336 0.3977 0.6199; 0.9090 0.3813 0.8876; 0.8904 0.6137 0.1380; 0.8525 0.6374 0.3870; 0.8954 0.6370 0.6324; 0.8729 0.6537 0.8912; 0.8578 0.8633 0.1336; 0.9077 0.8885 0.3813; 0.8406 0.8957 0.6406"}}, "notes_on_the_results": {"doubts": ["On the route by the tetragonal structure, in r²SCAN+rVV10, r²SCAN, PBEsol and LDA, an atom ends on another site than its own, as when it fills a vacancy. That hop is part of the route's energies and of the charge that it moves.", "In images of the route by the tetragonal structure, our DFT code warned of no_initial_moments.", "In the top of the route by the tetragonal structure our DFT code warned of no_initial_moments.", "A force of 0.46 eV/Å is left in the top of the route with the layers changing roles, so its energy isn't given.", "In r²SCAN and PBEsol, the top of the route with the layers changing roles didn't settle, so it has no value there.", "In r²SCAN the band with the layers changing roles doubles back, so its top isn't counted as this route's barrier.", "In PBEsol the band with the layers changing roles settled on another way than in r²SCAN+rVV10, so its top isn't counted as this route's barrier.", "In images of the route with the layers changing roles, our DFT code warned of no_initial_moments.", "The search for electronic states lowered the top of the route with the layers changing roles by 0.19 eV a cell in r²SCAN+rVV10 and 0.20 eV a cell in HSE06. The lower energy is used, but the atoms weren't relaxed again in that state.", "A force of 3.13 eV/Å is left in the top of the route across the cation planes, so its energy isn't given.", "In r²SCAN and PBEsol, the top of the route across the cation planes didn't settle, so it has no value there.", "In r²SCAN the band across the cation planes doubles back, so its top isn't counted as this route's barrier.", "In PBEsol the band across the cation planes settled on another way than in r²SCAN+rVV10, so its top isn't counted as this route's barrier.", "In images of the route across the cation planes, our DFT code warned of lost_moment and no_initial_moments."]}, "run_times": ["tighter r²SCAN+rVV10 relaxations of the phases in our DFT code, 4 runs (93 atoms): 61 to 283 s each on 8 vCPUs (AMD EPYC 9755).", "one route's r²SCAN+rVV10 relaxations and elastic bands in our DFT code, with starts and steps from PET-MAD, 4 runs (93 atoms): 3,979 to 12,020 s each on 8 vCPUs (AMD EPYC 9755, Intel Xeon 6975P-C).", "a search for paths with PET-MAD, and its r²SCAN+rVV10 saddles in our DFT code, 2 runs (93 atoms): 1,629 to 3,292 s each on 16 vCPUs (AMD EPYC 9755).", "r²SCAN+rVV10 single points in our DFT code, with a search for lower electronic states and Bader charges (93 atoms): 4,579 s on 8 vCPUs (AMD EPYC 9755).", "the phases, bands and saddle relaxed again in r²SCAN, in our DFT code, with steps from PET-MAD (93 atoms): 22,265 s on 8 vCPUs (AMD EPYC).", "tighter r²SCAN relaxations of the phases in our DFT code (93 atoms): 273 s on 8 vCPUs (AMD EPYC).", "r²SCAN single points in our DFT code, with a search for lower electronic states (93 atoms): 1,928 s on 8 vCPUs (AMD EPYC).", "the phases, bands and saddle relaxed again in PBEsol, in our DFT code, with steps from PET-MAD (93 atoms): 22,543 s on 8 vCPUs (AMD EPYC 9755).", "tighter PBEsol relaxations of the phases in our DFT code (93 atoms): 607 s on 8 vCPUs (AMD EPYC).", "PBEsol single points in our DFT code, with a search for lower electronic states (93 atoms): 566 s on 8 vCPUs (AMD EPYC).", "the phases, bands and saddle relaxed again in LDA, in our DFT code, with steps from PET-MAD (93 atoms): 16,452 s on 8 vCPUs (AMD EPYC).", "tighter LDA relaxations of the phases in our DFT code (93 atoms): 179 s on 8 vCPUs (AMD EPYC).", "LDA single points in our DFT code, with a search for lower electronic states (93 atoms): 1,067 s on 8 vCPUs (AMD EPYC 9755).", "HSE06 single points in our DFT code, with a search for lower electronic states (93 atoms): 348 s on one H100.", "r²SCAN+rVV10 single points in our DFT code, with a search for lower electronic states and Berry phases (93 atoms): 12,881 s on 8 vCPUs (AMD EPYC 9755).", "r²SCAN single points in our DFT code, with a search for lower electronic states and Berry phases (93 atoms): 8,971 s on 8 vCPUs (AMD EPYC).", "PBEsol single points in our DFT code, with a search for lower electronic states and Berry phases (93 atoms): 5,775 s on 8 vCPUs (AMD EPYC).", "LDA single points in our DFT code, with a search for lower electronic states and Berry phases (93 atoms): 3,227 s on 8 vCPUs (AMD EPYC)."]}